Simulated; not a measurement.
{"formula": "Zr6Fe2In", "space_group": "Immm", "property": "relaxed structure and formation energy", "method": {"name": "r²SCAN", "program": "dft", "known_error": "On magnetic metals in our tests, it missed measured formation enthalpies by 0.08 eV per atom and volumes by 2% on average. Its competing phases and elements may have used any of our builds. Put on one zero, their energies agreed within 0.13 meV per atom in nine of ten, but about one magnetic run in fifty ended in another state."}, "notes": ["A learned potential took the relaxation's first steps, and DFT finished it. No distortion of lower symmetry was looked for, except any that an order of spins or orbitals brings, so the crystal may be unstable against one.", "The hull is built from a list of measured and predicted phases of these elements, in the same method. Most of those were relaxed by a learned potential and then loosely by DFT, which in a few left the potential's cell as it was.", "In our tests the cohesive energies of 22 transition metals missed by 0.4 eV per atom on average, and a compound carries its elements' errors in proportion.", "The states at the Fermi level are averaged over about 0.1 eV.", "A label such as Zr1 counts that element's sites, in the structure's order.", "Our list of phases has no other structure of this formula, so none was compared.", "r²SCAN puts the magnetic metals Cr, Fe and Co too low in energy beside many of their compounds, so one that has been made can seem unstable, most of all where that element is among its competing phases. In our tests, the formation energies of CoSb, Co₂P, Zr₂Co, HfCo₂, FeGe, FeSi and Cr₃Si lay about 0.1 to 0.2 eV per atom above measured ones, but those of Pt's alloys with Cr or Fe (CrPt₃, FePt, FePt₃ and Fe₃Pt) lay about as far below.", "r²SCAN can give a metal moments that are too large, or that the real one lacks, and can choose the wrong order."], "structure": {"cell": {"a": 8.533, "b": 8.75, "c": 10.023}, "sites": [["Zr", "8l", 0, 0.2946, 0.2388], ["Zr", "8m", 0.189, 0, 0.1731], ["Zr", "8n", 0.2983, 0.3083, 0], ["Fe", "4g", 0, 0.1666, 0], ["Fe", "4i", 0, 0, 0.3776], ["In", "2b", 0, 0.5, 0.5], ["In", "2d", 0.5, 0, 0.5]], "relaxed_in": "r²SCAN", "before_relaxation": {"source": "a calculated one from the Alexandria database", "space_group": "Immm", "cell": {"a": 8.579, "b": 8.844, "c": 9.752}, "sites": [["Zr", "8l", 0, 0.2898, 0.2333], ["Zr", "8m", 0.1923, 0, 0.1744], ["Zr", "8n", 0.3012, 0.3146, 0], ["Fe", "4g", 0, 0.1642, 0], ["Fe", "4i", 0, 0, 0.3673], ["In", "2b", 0, 0.5, 0.5], ["In", "2d", 0.5, 0, 0.5]]}}, "values": {"formation_energy_eV_per_atom": -0.063, "energy_above_hull_meV_per_atom": 136, "cohesive_energy_eV_per_atom": 5.16, "band_gap_eV": 0.0, "states_at_fermi_level_per_eV_per_atom": 0.88, "unenhanced_sommerfeld_coefficient_mJ_per_K2_per_mol_of_atoms": 2.08, "density_g_per_cm3": 6.87, "volume_Å3_per_atom": 20.78, "magnetic_order": "antiferromagnetic", "kind_of_order_is_decided_in_this_method": true, "net_moment_μB_per_formula_unit": 0.0, "dimensions_of_bonding": 3, "is_polar": false, "nearest_neighbours_Å": {"Fe–Fe": 2.45, "Zr–Fe": 2.61, "Fe–In": 2.92, "Zr–In": 2.99}, "neighbours": {"Zr1": "2 Fe at 2.64 and 2.93 Å, 2 In at 2.99 and 3.18 Å and 9 Zr at 3.11 to 3.60 Å", "Zr2": "3 Fe (1 at 2.61 and 2 at 2.78 Å), 10 Zr at 3.11 to 3.68 Å and 1 In at 3.17 Å", "Zr3": "3 Fe (2 at 2.70 and 1 at 2.83 Å), 2 In at 3.05 and 3.20 Å and 10 Zr at 3.26 to 3.68 Å", "Fe1": "8 Zr (2 at 2.64, 4 at 2.78 and 2 at 2.83 Å), 1 Fe at 2.91 Å and 1 In at 2.92 Å", "Fe2": "1 Fe at 2.45 Å and 8 Zr (2 at 2.61, 4 at 2.70 and 2 at 2.93 Å)", "In1": "12 Zr (4 at 3.17, 4 at 3.18 and 4 at 3.20 Å) [icosahedron]", "In2": "2 Fe at 2.92 Å and 8 Zr (4 at 2.99 and 4 at 3.05 Å)"}, "lowest_mixture_of_other_formulas": [{"formula": "Zr3In", "space_group": "Pm-3m", "share_of_atoms": 0.444, "formation_energy_eV_per_atom": -0.298, "structure_is_from": "the Materials Project"}, {"formula": "ZrFe2", "space_group": "Fd-3m", "share_of_atoms": 0.333, "formation_energy_eV_per_atom": -0.199, "structure_is_from": "the Materials Project"}, {"formula": "Zr", "share_of_atoms": 0.222}], "energy_above_that_mixture_meV_per_atom": 136}, "notes_on_the_results": {"notes": ["The formation energy is relative to ω-Zr (lower in r²SCAN than its usual form), ferromagnetic bcc Fe and tetragonal In."]}, "run_times": {"relaxation_and_ground_state": ["The learned potential PET-OMat, first guess at the structure, which DFT may not use (18 atoms): 7 s on 4 vCPUs (Intel Xeon).", "r²SCAN single point (18 atoms, 3×3×3 k-mesh, spin-polarised): 6.2 min on 4 vCPUs (Intel Xeon).", "r²SCAN single point, 2 runs (18 atoms, spin-polarised, light settings): 47 s (108 k-points) and 69 s (128 k-points) on 16 vCPUs (Intel Xeon).", "r²SCAN relaxation, 3 runs: from 21 s (18 atoms, 108 k-points, 9 steps) to 2.0 min (36 atoms, 54 k-points, spin-polarised, 6 steps) on 16 vCPUs (Intel Xeon), summing to 3.5 min.", "r²SCAN single point (18 atoms, 5×5×5 k-mesh, light settings): 25 s on 4 vCPUs (Intel Xeon).", "r²SCAN single point, 25 runs (spin-polarised): from 14 s (18 atoms, 5×5×5 k-mesh, light settings) to 2.0 min (36 atoms, 128 k-points) on 16 vCPUs, summing to 22 min.", "r²SCAN single point with band energies (36 atoms, 128 k-points, bands at 93 k-points, spin-polarised): 92 s on 16 vCPUs (AMD EPYC).", "Together these used 8.1 vCPU-hours."]}}